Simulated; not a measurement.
{"formula": "HgCd2S3", "space_group": "Cmc2_1", "property": "point defect", "of": {"defect": "S on Hg's site"}, "method": {"name": "HSE06 supercell at one k-point, with the atoms held where r²SCAN+rVV10 left them after a search in PBEsol, and corrected for its size", "program": "VASP 6.6.1, with our DFT code for the band gap and the permittivities, and pydefect 0.10.1 for the correction"}, "notes": ["Charges from +4 to −2 were calculated, in a supercell of 48 atoms whose images lie 9.9 Å apart. There, at one mean-value k-point, away from Γ, VASP relaxed 27 defect structures with PBEsol, and then, with r²SCAN+rVV10, the best at each charge that the defect held. A relaxation stops, often at its first step in the second functional, once it is predicted to gain under 4 meV more in the first or 8 meV in the second, and that gain is counted. One that runs out of steps may have up to 50 meV left. The size correction (after Kumagai and Oba) uses a static permittivity of 11.0 to 12.2 by axis.", "Only the nearest neighbours are listed, so longer bonds may be left out.", "The remaining notes are on the crystal's structure and ground state.", "Without spin–orbit coupling, a narrow gap in r²SCAN+rVV10 of a compound of Sb, Te, Hg or Tl can be too wide as well as too narrow."], "caution": "Some of these results are doubtful; see the notes after them.", "structure": {"cell": {"a": 12.447, "b": 7.189, "c": 6.767}, "sites": [["Hg", "4a", 0, 0.1678, 0], ["Cd", "8b", 0.1669, 0.3331, 0.4997], ["S", "4a", 0, 0.1683, 0.6216], ["S", "8b", 0.1679, 0.3351, 0.125]], "relaxed_in": "r²SCAN+rVV10", "starting_structure": "a calculated one from the Alexandria database"}, "values": {"host_band_gap_eV": 1.61, "stable_charges": [2, 1, 0, -1, -2], "transition_levels": [{"charges": "+2/+1", "above_valence_band_eV": 0.06, "below_conduction_band_eV": 1.56}, {"charges": "+1/0", "above_valence_band_eV": 0.77, "below_conduction_band_eV": 0.84}, {"charges": "0/-1", "above_valence_band_eV": 1.56, "below_conduction_band_eV": 0.05}, {"charges": "-1/-2", "above_valence_band_eV": 1.61, "below_conduction_band_eV": 0.0}]}, "ground_state": {"method": "r²SCAN+rVV10", "program": "our DFT code", "energy_above_hull_meV_per_atom": 17, "magnetic_order": "none"}, "notes_on_the_results": {"notes": ["VASP then ran HSE06 on five of the defect's structures and on the perfect cell, with the atoms held. Those are the states that were stable in r²SCAN or might become so, and the hybrid hasn't tested any other charge. The valence-band top is the perfect cell's highest level, moved by r²SCAN's step from its k-point to the true top, and the gap of 1.6 eV is HSE06's by our DFT code. These values leave out spin–orbit coupling, which narrows the ground state's gap by 0.02 eV.", "As the Fermi level rises through the gap, the defect's charge goes from +2 to +1, then 0, then −1, then −2. (+2/+1) lies 0.06 eV above the valence-band top and 1.56 eV below the conduction-band bottom. (+1/0) lies 0.77 eV above the valence-band top and 0.84 eV below the conduction-band bottom. (0/−1) lies 1.56 eV above the valence-band top and 0.05 eV below the conduction-band bottom. (−1/−2) lies 1.61 eV above the valence-band top and 0.00 eV below the conduction-band bottom.", "Counting from the valence-band top, the study from r²SCAN+rVV10's energies, in the same gap, has (+2/+1) at 0.15 eV; (+1/0) at 0.65 eV; (0/−2) at 1.46 eV.", "At a charge of +2, it has 4 S at 2.01 to 2.72 Å, where Hg had 4 S at 2.56 Å, and lies 0.3 Å off the site. At a charge of +1, with one unpaired electron and 59% of the atoms' spin on two S, it has 2 S at 2.03 to 2.12 Å, where Hg had 4 S at 2.56 Å (of which 2 S are now 2.92 Å away), and lies 0.6 Å off the site. At a charge of 0, it has 3 S at 2.15 to 2.49 Å, where Hg had 4 S at 2.56 Å (of which 1 S is now 3.31 Å away), and lies 0.9 Å off the site. At a charge of −1, with one unpaired electron and 61% of the atoms' spin on one S, it has 1 S at 2.06 Å, where Hg had 4 S at 2.56 Å (of which 3 S are now 2.82 to 3.35 Å away), and lies 1.2 Å off the site. At a charge of −2, it has 1 S at 2.17 Å and 1 Cd at 2.55 Å, where Hg had 4 S at 2.56 Å (of which 3 S are now 2.97 to 3.69 Å away), and lies 1.9 Å off the site, and one S atom has moved 1.3 Å away from the defect's site.", "That near the valence-band top, and at so high a charge, (+2/+1) may not lie in the gap at all, given the error of the correction for the cell's size. That near the conduction-band bottom, and at so high a charge, (−1/−2) may not lie in the gap at all, given the error of the correction for the cell's size.", "The charge −1 is stable by only 0.03 eV, which is within this method's error, so it may not be stable at all."], "on_the_method": {"known_error": "This sort of defect wasn't checked systematically, but donors' levels deeper than 0.1 eV were 0.3 eV from measured ones on average, and anion vacancies' 0.5 eV."}}, "run_times": {"this_property": ["Our DFT code, r²SCAN single point, 2 runs (12 atoms): 9 s (36 k-points) and 24 s (128 k-points) on 4 vCPUs (AMD EPYC).", "Our DFT code, r²SCAN single point with band energies, 2 runs (12 atoms, 36 k-points): 11 s (bands at 4 k-points) and 29 s (bands at 55 k-points) on 4 vCPUs (AMD EPYC).", "Our DFT code, HSE06 single point (12 atoms, 64 k-points): 2.5 min on 16 vCPUs (Intel Xeon).", "Our DFT code, r²SCAN single point with band energies (12 atoms, 64 k-points, bands at 4 k-points): 25 s on 4 vCPUs (Intel Xeon).", "Our DFT code, r²SCAN DFPT Γ-point phonons, permittivity and Born charges with their ground state (12 atoms, 96 k-points, 336-point k-mesh for the density and further k-points of its own for the field's response): 4.8 min on 16 vCPUs (Intel Xeon).", "pydefect, finite-size charge corrections, 29 runs: 2 to 3 s each on 4 vCPUs, summing to 63 s.", "Its runs, timed or not, include those on the perfect crystal, and the semilocal search for the defect's structures."]}}